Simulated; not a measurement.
{"formula": "CrNi2Rh", "space_group": "P4/mmm", "property": "relaxed structure and formation energy", "method": {"name": "r²SCAN", "program": "dft", "known_error": "On magnetic metals in our tests, it missed measured formation enthalpies by 0.08 eV per atom and volumes by 2% on average. Its competing phases and elements may have used any of our builds. Put on one zero, their energies agreed within 0.13 meV per atom in nine of ten, but about one magnetic run in fifty ended in another state."}, "notes": ["A learned potential took the relaxation's first steps, and DFT finished it. No distortion of lower symmetry was looked for, except any that an order of spins or orbitals brings, so the crystal may be unstable against one.", "In our tests the cohesive energies of 22 transition metals missed by 0.4 eV per atom on average, and a compound carries its elements' errors in proportion.", "The states at the Fermi level are averaged over about 0.1 eV.", "The formation energy is relative to antiferromagnetic bcc Cr, ferromagnetic fcc Ni and fcc Rh.", "Our list of phases has no other structure of this formula, so none was compared.", "r²SCAN puts the magnetic metals Cr, Fe and Co too low in energy beside many of their compounds, so one that has been made can seem unstable, most of all where that element is among its competing phases. In our tests, the formation energies of CoSb, Co₂P, Zr₂Co, HfCo₂, FeGe, FeSi and Cr₃Si lay about 0.1 to 0.2 eV per atom above measured ones, but those of Pt's alloys with Cr or Fe (CrPt₃, FePt, FePt₃ and Fe₃Pt) lay about as far below.", "r²SCAN can give a metal moments that are too large, or that the real one lacks, and can choose the wrong order."], "values": {"formation_energy_eV_per_atom": -0.039, "energy_above_hull_meV_per_atom": 41, "cohesive_energy_eV_per_atom": 4.6, "band_gap_eV": 0.0, "states_at_fermi_level_per_eV_per_atom": 1.2, "unenhanced_sommerfeld_coefficient_mJ_per_K2_per_mol_of_atoms": 2.84, "density_g_per_cm3": 9.46, "volume_Å3_per_atom": 11.95, "magnetic_order": "ferrimagnetic", "kind_of_order_is_decided_in_this_method": true, "net_moment_μB_per_formula_unit": 1.32, "dimensions_of_bonding": 3, "is_polar": false, "nearest_neighbours_Å": {"Cr–Rh": 2.55, "Ni–Ni": 2.55}, "neighbours": {"Cr": "4 Rh at 2.55 Å and 8 Ni at 2.57 Å [cuboctahedron]", "Ni": "4 Ni at 2.55 Å, 4 Cr at 2.57 Å and 4 Rh at 2.57 Å [cuboctahedron]", "Rh": "4 Cr at 2.55 Å and 8 Ni at 2.57 Å [cuboctahedron]"}, "shortest_distances_of_other_pairs_Å": {"Cr–Cr": 3.61, "Rh–Rh": 3.61}, "lowest_mixture_of_other_formulas": [{"formula": "CrRh", "space_group": "Pmma", "share_of_atoms": 0.5, "formation_energy_eV_per_atom": -0.159, "structure_is_by_analogy": true}, {"formula": "Ni", "share_of_atoms": 0.5}], "energy_above_that_mixture_meV_per_atom": 41}, "structure": {"cell": {"a": 3.61, "c": 3.669}, "sites": [["Cr", "1a", 0, 0, 0], ["Ni", "2e", 0, 0.5, 0.5], ["Rh", "1c", 0.5, 0.5, 0]], "relaxed_in": "r²SCAN", "before_relaxation": {"source": "a calculated one from the Alexandria database", "space_group": "P4/mmm", "cell": {"a": 3.628, "c": 3.687}, "sites": [["Cr", "1a", 0, 0, 0], ["Ni", "2e", 0, 0.5, 0.5], ["Rh", "1c", 0.5, 0.5, 0]]}}, "notes_on_the_results": {"notes": ["The hull is built from a list of measured and predicted phases of these elements, in the same method. Most of those were relaxed by a learned potential and then loosely by DFT, which in a few left the potential's cell as it was. Where a further search of such a phase's structure and magnetic order ended lower and lowers the hull, that result counts."]}, "run_times": {"relaxation_and_ground_state": ["The learned potential PET-OMat, first guess at the structure, which DFT may not use (4 atoms): 9 s on 4 vCPUs (AMD EPYC).", "r²SCAN single point, 2 runs (4 atoms, spin-polarised): 63 s (200 k-points) and 87 s (896 k-points, light settings) on 4 vCPUs.", "r²SCAN relaxation (4 atoms, 768 k-points, spin-polarised, 5 steps): 18 s on 4 vCPUs (AMD EPYC).", "r²SCAN relaxation, 4 runs (spin-polarised, 5 steps): from 11 s (8 atoms, 384 k-points) to 27 s (16 atoms, 200 k-points) on 16 vCPUs (AMD EPYC), summing to 69 s.", "r²SCAN single point, 12 runs: from 5 s (4 atoms, 896 k-points, light settings) to 95 s (16 atoms, 256 k-points, spin-polarised, light settings) on 4 vCPUs, summing to 5.6 min.", "r²SCAN single point (16 atoms, 484 k-points, spin-polarised): 27 s on 16 vCPUs (AMD EPYC).", "r²SCAN single point with band energies (4 atoms, 4,212 k-points, bands at 382 k-points, spin-polarised): 14 s on 16 vCPUs (AMD EPYC).", "Together these used 64 vCPU-minutes."]}}